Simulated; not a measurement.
{"formula": "ScRuP", "space_group": "P-62m", "property": "electric field gradients and quadrupole couplings", "method": {"name": "r²SCAN", "program": "dft", "known_error": "In our tests on 74 crystals, 83 quadrupole couplings of various elements lay typically 10% from the measured ones, and within 25% four times in five, though small ones can be far off."}, "notes": ["The gradients are for atoms at rest. Vzz is the tensor's principal value of largest size. A coupling is the size of eQVzz/h, for the isotope's tabulated quadrupole moment Q (Stone, IAEA, INDC(NDS)-0833, 2021). A site's number counts its element's sites in the structure's order."], "caution": "Some of these results are doubtful; see the notes after them.", "structure": {"cell": {"a": 6.54, "c": 3.618}, "sites": [["Sc", "3f", 0.4099, 0, 0], ["Ru", "3g", 0.7569, 0, 0.5], ["P", "1a", 0, 0, 0], ["P", "2d", "1/3", "2/3", 0.5]], "relaxed_in": "r²SCAN", "starting_structure": "a calculated one from the Materials Project"}, "values": {"sites": {"Sc": {"Vzz_1e21_V_per_m2": -1.29, "asymmetry": 0.79, "Vzz_axis": "at right angles to c (towards a neighbouring P)", "isotope": "45Sc", "quadrupole_coupling_size_MHz": 6.88, "highest_NQR_line_MHz": 1.38}, "Ru": {"Vzz_1e21_V_per_m2": -1.44, "asymmetry": 0.11, "isotope": "101Ru", "quadrupole_coupling_size_MHz": 16.0, "highest_NQR_line_MHz": 4.79}, "P1": {"Vzz_1e21_V_per_m2": -1.3, "asymmetry": 0.0}, "P2": {"Vzz_1e21_V_per_m2": -4.03, "asymmetry": 0.0}}}, "ground_state": {"method": "r²SCAN", "program": "dft", "energy_above_hull_meV_per_atom": 0, "magnetic_order": "none"}, "notes_on_the_results": {"notes": ["At Ru, P1 and P2, a coarser mesh of k-points may change the gradient by up to a quarter, or by 0.04 × 10²¹ V/m² where it is small."]}, "run_times": {"this_property": ["r²SCAN single point with electric field gradients (9 atoms, 3,887 k-points): 24 s on 16 vCPUs (Intel Xeon).", "r²SCAN single point with electric field gradients (9 atoms, 1,800 k-points): 57 s on 4 vCPUs (AMD EPYC).", "Together these used 10 vCPU-minutes."]}}